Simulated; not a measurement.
{"formula": "Cd4TeS3", "space_group": "R3m", "property": "quasiparticle band gap", "method": {"name": "G₀W₀ from HSE06, without phonons or spin–orbit coupling", "program": "dft", "known_error": "In our tests on six crystals whose gaps in r²SCAN are too narrow to start from, G₀W₀ from HSE06 without spin–orbit coupling was 0.1 to 0.5 eV wider than the measured gap."}, "notes": ["Spin–orbit coupling on Te can narrow the gap by tenths of an eV or more where its p or d states form a band edge, above all a degenerate one.", "The DFT code gives the quasiparticle levels, and our own scripts extrapolate them in plane waves and k-points and interpolate them onto a denser mesh of k-points."], "structure": {"cell": {"a": 4.249, "c": 41.767}, "sites": [["Cd", "3a", 0, 0, 0], ["Cd", "3a", 0, 0, 0.2364], ["Cd", "3a", 0, 0, 0.4906], ["Cd", "3a", 0, 0, 0.745], ["Te", "3a", 0, 0, 0.3038], ["S", "3a", 0, 0, 0.0603], ["S", "3a", 0, 0, 0.5514], ["S", "3a", 0, 0, 0.8058]], "relaxed_in": "r²SCAN+rVV10", "starting_structure": "a calculated one from the Alexandria database"}, "values": {"band_gap_eV": 1.17, "gap_type": "direct", "valence_top_at": "Γ", "conduction_bottom_at": "Γ", "least_direct_gap_eV": 1.17, "numerical_error_eV": 0.08, "quasiparticle_weight_at_valence_top": 0.78, "quasiparticle_weight_at_conduction_bottom": 0.8, "gap_between_the_same_states_in_HSE06_eV": 0.67, "gap_between_the_same_states_with_bare_exchange_eV": 5.6, "band_gap_with_spin_orbit_eV": null}, "ground_state": {"method": "r²SCAN+rVV10", "program": "dft", "energy_above_hull_meV_per_atom": 39, "band_gap_eV": 0.21, "band_gap_with_spin_orbit_eV": 0.0, "magnetic_order": "none"}, "notes_on_the_results": {"notes": ["On 64 k-points, with the screening and the empty bands cut off at 100 eV, G₀W₀'s gap is an unconverged 0.99 eV. Extrapolating the mesh, from 25 and 64 points, changes that by +0.06 eV. Extrapolating the basis, by runs with harder PAW files and cutoffs of up to 260 eV on a coarser mesh, and by a remainder that is fitted to higher cutoffs in small cells, changes it by +0.11 eV. The numerical error is about ±0.08 eV, mostly from the k-mesh.", "The gap with spin–orbit coupling isn't given as a value. The coupling leaves r²SCAN with little or no gap. Adding its shifts all the same would leave 0.93 eV, which may be far out."]}, "run_times": {"this_property": ["G₀W₀@HSE06 quasiparticle energies with their ground state, 2 runs (8 atoms, 551 bands, 100 eV screening cutoff): 30 s (4 k-points) and 2.7 min (25 k-points) on 4 vCPUs (Intel Xeon).", "G₀W₀@HSE06 quasiparticle energies with their ground state, 4 runs (8 atoms): from 12 s (4 k-points, 589 bands, 105 eV screening cutoff) to 45 s (64 k-points, 551 bands, 100 eV screening cutoff) on 16 vCPUs (AMD EPYC), summing to 1.8 min.", "r²SCAN+rVV10 single point with band energies (8 atoms, 121 k-points, bands at 8 k-points): 7 s on 4 vCPUs (Intel Xeon 6975P-C).", "r²SCAN single point, 2 runs (8 atoms): 4 s (49 k-points) and 18 s (196 k-points) on 4 vCPUs (Intel Xeon).", "r²SCAN single point with band energies, 2 runs (8 atoms, 121 k-points): 5 s (bands at 3 k-points) and 46 s (bands at 88 k-points) on 4 vCPUs.", "r²SCAN+SOC single point with band energies (8 atoms, 100 k-points, with a search for the band edges over many further k-points): 20 s on 16 vCPUs (Intel Xeon).", "Together these used 53 vCPU-minutes."]}}